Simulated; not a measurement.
{"formula": "LaFeSi", "space_group": "P4/nmm", "property": "orbital make-up of the electronic states", "method": {"name": "r²SCAN, with Löwdin's projections of the states", "program": "our DFT code", "known_error": "In our tests on 61 crystals, our DFT code and VASP agreed within 0.05 eV on a centre and 1 point on a share nine times in ten, but another choice of orbitals often changes a share by 10 to 60% of itself, and typically moves a centre by 0.1 eV, or by 0.3 for an early metal's d and 0.7 for a metal's p."}, "notes": ["Our DFT code projects the states on free atoms' orbitals, made orthogonal by Löwdin's method, and our own script averages over energy, so counts and shares are approximate.", "A shell's centre is the mean energy of the middle 80% of its filled states, over all its element's atoms, and its marks are the means around their 10% and 90% points. Its count includes its share of the bonds, so a formally empty shell has one too.", "Energies are from the Fermi level, and states are counted down to −12 eV, or −17 for La 5d and Si 3p. A shell may have gaps between its marks, so its centre is a mean and needn't be a level. Weight in a distant band can pull a mark far out, and the centre too.", "Densities of states are of both spins, and are converged to about 5%, except beside narrow peaks and in dips. Those at the Fermi level are averaged over about 0.1 eV, so beside a steep edge they take in its tail.", "The rest of the states lies in shells that aren't named, such as most elements' outer s, or in no orbital, as between the atoms. Most metals' empty p shells aren't projected on, so their neighbours' counts and shares take in part of that weight.", "The d shell of La is wide enough to take in part of the neighbours' states, so its weight in the filled states and at the Fermi level can be too high.", "The f shell of La is empty in the free atom, so its count is mixed in from other states, and its weight in the filled states and at the Fermi level depends much on the projection.", "The remaining notes are on the crystal's structure and ground state.", "r²SCAN puts the magnetic metals Cr, Fe and Co too low in energy beside many of their compounds, so one that has been made can seem unstable, most of all where that element is among its competing phases.", "r²SCAN can give a metal moments that are too large, or that the real one lacks, and can choose the wrong order."], "caution": "The crystal's structure or ground state is in some doubt; see the notes after the results.", "values": {"filled_shells": {"La 5d": {"electrons_per_atom": 2.4, "centre_eV": -2.11, "lower_mark_eV": -6.5, "upper_mark_eV": -0.3}, "La 4f": {"electrons_per_atom": 0.2, "centre_eV": -1.69, "lower_mark_eV": -4.6, "upper_mark_eV": -0.2}, "Fe 3d": {"electrons_per_atom": 6.8, "centre_eV": -2.51, "lower_mark_eV": -4.1, "upper_mark_eV": -0.7}, "Si 3p": {"electrons_per_atom": 3.1, "centre_eV": -2.78, "lower_mark_eV": -4.7, "upper_mark_eV": -1.1}}, "states_at_the_fermi_level_per_eV_per_atom": 0.74, "mean_states_per_eV_per_atom_in_ranges_from_the_fermi_level": {"−1.5 to 0 eV": 0.85, "−0.3 to 0 eV": 0.66, "0 to 0.3 eV": 0.85, "0 to 1.5 eV": 0.91}, "shares_at_the_fermi_level_percent": {"La 5d": 41, "Fe 3d": 41, "Si 3p": 6, "La 4f": 4, "the rest": 9}, "states_at_the_fermi_level_per_eV_per_atom_of_its_element": {"La 5d": 0.91, "La 4f": 0.08, "Fe 3d": 0.91, "Si 3p": 0.12}}, "structure": {"origin_choice": 2, "cell": {"a": 4.193, "c": 7.052}, "sites": [["La", "2c", 0.25, 0.25, 0.3192], ["Fe", "2a", 0.75, 0.25, 0], ["Si", "2c", 0.25, 0.25, 0.8273]], "relaxed_in": "r²SCAN", "starting_structure": "a calculated one from the Materials Project"}, "ground_state": {"method": "r²SCAN", "program": "our DFT code", "energy_above_hull_meV_per_atom": 62, "magnetic_order": "antiferromagnetic"}, "notes_on_the_results": {"notes": ["Within 1.5 eV of the Fermi level the density of states, per eV and atom and averaged over about 0.1 eV, is highest (1.42) at −0.95 eV. It stays above half of that from −2.28 to −0.68 eV. Within 1.5 eV of the Fermi level it is lowest (0.64) at −0.55 eV.", "The remaining notes are on the crystal's structure and ground state.", "In its magnetic order, a distortion strains the crystal by up to 0.8%, which is averaged out in the structure that is given."]}, "run_times": {"this_property": ["Our DFT code, r²SCAN single point with density of states (12 atoms, 180 k-points, 1,210-point k-mesh for the density of states, spin-polarised): 75 s on 16 vCPUs (Intel Xeon)."]}}